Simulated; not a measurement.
{"formula": "LuNi", "space_group": "Pnma", "property": "electric field gradients and quadrupole couplings", "method": {"name": "r²SCAN", "program": "our DFT code", "known_error": "In our tests on 74 crystals, 83 quadrupole couplings of various elements lay typically 10% from the measured ones, and within 25% four times in five, though small ones can be far off."}, "notes": ["The gradients are for atoms at rest. Vzz is the tensor's principal value of largest size. A coupling is the size of eQVzz/h, for the isotope's tabulated quadrupole moment Q (Stone, IAEA, INDC(NDS)-0833, 2021).", "Spin–orbit coupling is left out, which can move the gradients at and beside Lu. In our tests it moved some heavy elements' by next to nothing, and Bi's in Bi₂Se₃ by over half.", "The gradient at Ni is less sure than the known error says. In our repeats of gradients over 0.3 × 10²¹ V/m² that passed our other checks, our DFT code's and VASP's sizes differed by over a quarter at 17 of 48 sites of Ni and 12 of 44 of Ir, against 4% of all others."], "caution": "Some of these results are doubtful; see the notes after them.", "values": {"sites": {"Lu": {"Vzz_1e21_V_per_m2": -11.5, "asymmetry": 0.46, "Vzz_axis": "towards a neighbouring Ni", "isotope": "175Lu", "quadrupole_coupling_size_MHz": 970, "highest_NQR_line_MHz": 203}, "Ni": {"Vzz_1e21_V_per_m2": 2.88, "asymmetry": 0.72, "isotope": "61Ni", "quadrupole_coupling_size_MHz": 11.3, "highest_NQR_line_MHz": 6.12}}}, "structure": {"cell": {"a": 6.919, "b": 4.011, "c": 5.31}, "sites": [["Lu", "4c", 0.1795, 0.25, 0.1317], ["Ni", "4c", 0.0361, 0.25, 0.6252]], "relaxed_in": "r²SCAN", "starting_structure": "a calculated one from the Materials Project"}, "ground_state": {"method": "r²SCAN", "program": "our DFT code", "energy_above_hull_meV_per_atom": 0, "magnetic_order": "none"}, "notes_on_the_results": {"notes": ["At Ni, a coarser mesh of k-points may change the gradient by up to a quarter, or by 0.04 × 10²¹ V/m² where it is small."]}, "run_times": {"this_property": ["Our DFT code, r²SCAN single point with electric field gradients, 2 runs (8 atoms): 23 s (1,260 k-points) and 42 s (2,640 k-points) on 16 vCPUs (AMD EPYC)."]}}